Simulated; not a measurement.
{"step": "CH3C(CH3)NC(CH3)N* → CH3C(CH2)NC(CH3)N* + H*", "face": "NiAl(110)", "about": "Part of a network of reactions for the thermal atomic layer deposition of NiAl on itself. The slab was cut from the crystal at rev-vdW-DF2's lattice (a = 2.881 Å), and is 6.2 Å thick, with its lowest 50% of atoms held and Al and Ni outermost. In rev-vdW-DF2 it had the lowest surface energy of 8 endings of 5 low-index faces that aren't polar, each in its smallest cell, at chemical potentials midway between those of the film's equilibria with its two neighbouring solids. In rev-vdW-DF2's tests of this slab with Cl, CO and an adatom, a finer k-mesh than the energies' moved an energy of adsorption by up to 0.02 eV (1.2%), a wider cell (where the site was the same) by 0.01 eV (1.1%), and more held layers by 0.04 eV (2.9%), where the percentages are of those energies' mean size.", "method": "Plane-wave PAW DFT in our DFT code. rev-vdW-DF2 made the structures and vibrations, from starts that learned potentials proposed, and r²SCAN+rVV10, optB88-vdW and RPBE are single points on those structures. optB88-vdW is close kin to rev-vdW-DF2, so their agreement shows little, and RPBE has no dispersion, so it binds large fragments too weakly. A star marks what is adsorbed. Each fragment is alone in its cell on a clean face, where a film that grows is crowded and rough. Energies are electronic, with no zero-point energy unless they say so. The slab is Al32Ni32, with its lowest 32 atoms held, in a cell of 0.94 nm² by 25 Å, with a dipole correction. Its k-mesh is 2×2 shifted for structures and 3×3 for energies, which are extrapolated from a Gaussian smearing of 0.2 eV. Each energy had a search for lower electronic states. rev-vdW-DF2's also tested for a magnet, and the other methods have spin only where it found one. Wavenumbers are with the slab held still, so by the reduced mass the stretch of a bond to one of its atoms is too low, by up to about half where that atom is much the lighter. Reactants and products are each at their lowest found, and apart, from runs that aren't among those timed here. Atoms count as bonded within 1.22 times the sum of their covalent radii plus 0.1 Å, and hollows of different stacking aren't told apart.", "search": "The learned potential PET-MAD began 18 scans and 40 guesses with the bonds half made, and refined the lowest, which it also tried at 24 other places. Another learned potential climbed from 32 copies of the lowest tops. DFT tried 3 of the lowest paths, and a lower one may exist. Moves between sites and conformers are taken to be faster than the step. One calculator jumped between all these structures, which is the likely cause of any warning on its trajectory's energy.", "known_errors": ["Against 15 barriers of small molecules on Ru, Rh, Ir and NiAl, derived from measurements (three are those of functionals that match molecular beams, one of them RPBE), the mean absolute error was 0.41 eV (46% of the mean size) in rev-vdW-DF2, 0.50 (55%) in r²SCAN+rVV10, 0.35 (39%) in optB88-vdW and 0.16 (18%) in RPBE. On average rev-vdW-DF2 put the 7 from the gas 0.56 eV (77%) too low, the 5 splittings on the surface 0.29 eV (31%) too low and the 3 recombinations 0.28 eV (22%) too high. In rev-vdW-DF2, 29 differences between them of over 0.2 eV (0.87 on average) were 58% off, and 86% had the right sign. So rev-vdW-DF2 missed our pass mark (0.2 eV and 25%, with differences under 50% off and 85% right in sign). RPBE met it. Trends between faces are barely tested. No measured case had a halogen, a precursor or a large ligand, or was on Mo or a silicide.", "A random 162 steps were searched again on PET-MAD alone, about three times as hard and from another seed. In rev-vdW-DF2 its top was over 0.1 eV lower (about 14% of a typical barrier) in 24, and that much higher in 11. Only 10 of the lower ones were converged saddles that lead to the products, and those were at most 0.5 eV lower.", "As a test of the program alone, VASP made r²SCAN+rVV10 single points on the same structures for 1099 steps of smaller fragments without spin. Its barriers differed from our DFT code's by a mean 0.004 eV (0.6% of their mean size), and by at most 0.03."], "outcome": "The top is a saddle that was converged on DFT's forces, with a negative curvature along its mode. DFT relaxations from its two sides gave the structures before and after it. Those could stop at 0.05 eV/Å, so either may be a shelf and no true minimum.", "top_above_the_reactants_eV": {"rev-vdW-DF2": 0.69, "r²SCAN+rVV10": 0.74, "optB88-vdW": 0.7, "RPBE": 0.84, "range": "0.15 eV, 20% of their mean size (0.05 eV without RPBE)"}, "reaction_energy_eV": {"rev-vdW-DF2": 0.08, "r²SCAN+rVV10": 0.06, "optB88-vdW": 0.04, "RPBE": 0.03, "range": "0.05 eV, of values near zero (0.04 eV without RPBE)", "signs": "too near zero to tell"}, "rates": {"about": "By transition-state theory, at kT/h over the highest in free energy of the top and the two sides, with no tunnelling, diffusion or count of equivalent paths. Where two fragments meet, a constant is per site, and is to be multiplied by both coverages. The adsorbate's atoms vibrate harmonically on a rigid slab, with imaginary modes and those under 50 cm⁻¹ raised to that, which understates the entropy of what is loosely bound.", "°C": [200, 300, 400], "forward": {"rev-vdW-DF2_zero_point_change_to_the_top_eV": -0.19, "rev-vdW-DF2_prefactor_over_the_top_at_300_°C_per_s": "4.0e+12", "log10_rate_constant_per_s": {"rev-vdW-DF2": [7.2, 8.2, 8.9], "r²SCAN+rVV10": [6.7, 7.8, 8.6], "optB88-vdW": [7.1, 8.1, 8.8], "RPBE": [5.6, 6.9, 7.8], "range": [1.6, 1.3, 1.1], "range_without_RPBE": [0.5, 0.4, 0.3]}}, "backward": {"rev-vdW-DF2_zero_point_change_to_the_top_eV": -0.04, "rev-vdW-DF2_prefactor_over_the_top_at_300_°C_per_s": "1.2e+12", "log10_rate_constant_per_s": {"rev-vdW-DF2": [5.9, 7.0, 7.8], "r²SCAN+rVV10": [5.3, 6.5, 7.3], "optB88-vdW": [5.5, 6.7, 7.5], "RPBE": [3.9, 5.3, 6.4], "range": [2.0, 1.7, 1.4], "range_without_RPBE": [0.6, 0.5, 0.5]}}}, "in_rev-vdW-DF2": {"apart": {"CH3C(CH3)NC(CH3)N*": "N to 1 Al; C to 1 Ni; N to 1 Al and 2 Ni", "CH3C(CH2)NC(CH3)N*": "N to 1 Al; N to 1 Al and 2 Ni", "H*": "H to 1 Al and 2 Ni"}, "along_the_path": {"before": {"eV_against_the_top_on_the_structures_mesh": -0.7, "parting_C1–H2_Å": 1.1, "bonded": "N to 1 Al; C to 1 Ni; N to 1 Al and 2 Ni"}, "top": {"eV_against_the_top_on_the_structures_mesh": 0.0, "parting_C1–H2_Å": 1.69, "bonded": "H to 1 Ni; N to 1 Al; C to 1 Ni; N to 1 Al and 2 Ni"}, "after": {"eV_against_the_top_on_the_structures_mesh": -0.62, "parting_C1–H2_Å": 3.11, "bonded": "H to 2 Ni; N to 1 Al; N to 1 Al and 2 Ni"}}, "at_the_top": {"bonds_to_the_slab_Å": {"H2–Ni(s)": [1.6], "N10–Al(s)": [2.02], "C11–Ni(s)": [2.3], "N16–Al(s)": [1.88], "N16–Ni(s)": [1.96, 2.06]}, "own_bonds_Å": {"C1–C5": 1.39, "C5–C6": 1.5, "C5–N10": 1.37, "N10–C11": 1.38, "C11–C12": 1.51, "C11–N16": 1.35}, "bader_charge_e": -1.46, "bader_charges_e": {"C1": -0.07, "C5": 0.43, "C6": 0.02, "N10": -1.35, "C11": 0.86, "C12": 0.03, "N16": -1.48}, "work_function_eV": {"clean": 4.89, "with_it": 3.85}, "d_band_centre_of_the_bonded_atoms_when_clean_eV": -1.53, "largest_move_of_a_slab_atom_Å": 0.2, "wavenumbers_cm-1": "500i 65 78 97 163 190 215 229 235 296 320 359 379 424 445 506 573 611 625 668 789 824 905 974 986 1002 1013 1059 1116 1263 1329 1348 1350 1356 1389 1412 1424 1431 1454 1527 2903 2936 2988 3016 3029 3047 3048 3139", "structure_Å": "C1 0.00 0.00 2.94; H2 -0.07 0.68 1.39; H3 -0.35 0.82 3.56; H4 -0.74 -0.73 2.62; C5 1.35 -0.32 2.93; C6 2.33 0.60 3.60; H7 3.11 0.92 2.88; H8 2.84 0.13 4.45; H9 1.81 1.49 3.97; N10 1.73 -1.29 2.03; C11 2.97 -1.90 1.95; C12 3.98 -1.89 3.08; H13 4.43 -0.90 3.24; H14 4.78 -2.61 2.85; H15 3.48 -2.20 4.01; N16 3.11 -2.82 0.97; Ni(s) 0.16 1.04 -0.14; Al(s) 0.97 -1.29 0.17; Ni(s) 3.66 -1.14 -0.10; Al(s) 4.49 -3.70 0.04; Ni(s) 1.77 -3.69 -0.15"}}, "run_times": ["a search for a fragment's poses with the learned potential PET-MAD (80 atoms): 594 s on 16 vCPUs (AMD EPYC).", "a search for a step's saddles with the learned potential PET-MAD (80 atoms): 1,167 s on 16 vCPUs (AMD EPYC).", "rev-vdW-DF2 search for a saddle and its ends in our DFT code, with the learned potential PET-MAD choosing the steps (80 atoms): 656 s on 16 vCPUs (AMD EPYC).", "rev-vdW-DF2 relaxation of a slab in our DFT code (64 atoms): 23 s on 16 vCPUs (AMD EPYC).", "rev-vdW-DF2 single point on a slab in our DFT code, with a search for lower electronic states, 3 runs (64 to 80 atoms): 12 to 173 s each on 16 vCPUs (AMD EPYC).", "r²SCAN+rVV10 single point on a slab in our DFT code, with a search for lower electronic states, 2 runs (64 to 80 atoms): 68 to 129 s each on 16 vCPUs (AMD EPYC).", "optB88-vdW single point on a slab in our DFT code, with a search for lower electronic states, 2 runs (64 to 80 atoms): 25 to 49 s each on 16 vCPUs (AMD EPYC).", "RPBE single point on a slab in our DFT code, with a search for lower electronic states, 2 runs (64 to 80 atoms): 17 to 26 s each on 16 vCPUs (AMD EPYC).", "searches for saddles and their ends with a learned potential, and not DFT (80 atoms): 30 s on one shared H100.", "rev-vdW-DF2 force constants of an adsorbate by finite differences in our DFT code, 3 runs (80 atoms): 308 to 394 s each on 16 vCPUs (AMD EPYC)."]}